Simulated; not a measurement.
{"material": "Ni2VGa", "space_group": "Fm-3m (225)", "method": "Plane-wave PAW DFT in our DFT code, on a perfect, fully ordered crystal, which may really be disordered, or stable only at another pressure or temperature. The main method, r²SCAN, relaxed it at 0 K within its space group, and searched its primitive cell for a lower electronic or magnetic state. Its Fermi surface is in r²SCAN, PBEsol, LAK (the meta-GGA of Lebeda, Aschebrock and Kümmel), HSE06 and r²SCAN with spin–orbit coupling, all from that structure and any moments, with no further search. Spin–orbit coupling is left out unless it's named. The interpolated bands were cut into sheets at a row of energies, for a thermal mean at 295 K, and Chambers's formula was summed over the electrons' semiclassical orbits on them, without magnetic breakdown. Except in any section on phonons, the scattering isn't calculated. Every state is assumed to have either the same mean free path λ or the same relaxation time, whose size then cancels from the weak-field Hall coefficient.", "definitions": "The Hall tensor R is that of E = (R B) × J, and is negative for electrons. Its mean is a third of its trace. The Hall density is 1/|eR|, from that mean, and counts the carriers only for a single round pocket. ρλ is the resistivity times an equal path, and its mean is that of the mean conductivity. The Hall mobility is the size of the mean R over the mean resistivity, so in an anisotropic metal it mixes directions. It's left out where the anisotropy is extreme, or puts it above the mobility for every choice of axes. The ballistic conductance is per area of the named plane. x lies along a, y in the plane of a and b, and z at right angles to both.", "tests": "Our tests, as shares of a Hall tensor's largest component (or of 0.5e-10 m³/C, if that is more), for assumed scattering: in the main method, finer meshes and sheets moved about 4,000 metals' tensors at 0 K by a median 0.3%, about one in 100 by over 10%, and the worst by 56%. Our own sum over the triangles stands in for the orbits where the usual sheets failed, where ρλ differs over tenfold between directions, or where the tensors at 0 and 295 K lie very far apart. In PBEsol, VASP with BoltzTraP2 repeated 131 cells of up to 8 atoms within a median 2.5% for equal paths and 5% for equal times, though a tenth were over about 20% off, and the worst 73%. The finer settings moved the mean transverse magnetoresistance at 100 T nm by a median 0.3% of itself and up to 20%, where it's over 0.001%. HSE06's k-mesh is twice as coarse as the others', and neither it nor the phonons' meshes were tested.", "lab_check": "Our Hall coefficients missed their lab check, which was fixed beforehand for equal paths. In 15 nonmagnetic compounds at room temperature, two of them silicides and none an aluminide, the main method's differed from the measured ones by a median 59%, with one sign wrong, and 5 of 14 elements' signs were wrong too. For equal times the compounds' differed by 57%, with no sign wrong. With the phonons' own scattering they differed by 39%, with no sign wrong, in the 14 that gave a value. Most of the measurements are of films or were read off figures, and three doubtful ones were left out. Other studies of three of our worst misses, which we looked for only afterwards, differ from those used by up to tenfold and lie nearer to ours, so these figures may overstate our errors up to twofold.", "series": ["Crystals in Fm-3m with 1 Ga, 2 Ni and 1 X in the primitive cell: Hall coefficients"], "doubts": ["Some of these results are doubtful; see the notes after them."], "with_the_phonons'_scattering": {"method": "The linearised Boltzmann equation was solved at 295 K, at each functional's own 0 K lattice and without spin–orbit coupling, with harmonic phonons and their couplings from density-functional perturbation theory. It leaves out thermal expansion, anharmonicity, defects and all other scattering. The mean free path is ρλ over the resistivity, averaged over three axes.", "no_result": {"r²SCAN": "Its harmonic phonons have imaginary modes, of up to 6.5i meV, beside which the scattering has no converged value.", "PBEsol": "Its harmonic phonons have imaginary modes, of up to 8i meV, beside which the scattering has no converged value.", "RPBE": "Its harmonic phonons have imaginary modes, of up to 6.9i meV, beside which the scattering has no converged value."}}, "Hall_coefficient_at_295_K_for_assumed_scattering_1e-10_m3_C": {"r²SCAN": {"equal_mean_free_paths": 2.58, "equal_relaxation_times": 1.36}, "PBEsol": {"equal_mean_free_paths": 1.8, "equal_relaxation_times": 0.947}, "LAK": {"equal_mean_free_paths": 2.57, "equal_relaxation_times": 1.45}, "HSE06": {"equal_mean_free_paths": 2.77, "equal_relaxation_times": 1.6}, "r²SCAN with spin–orbit coupling": {"equal_mean_free_paths": 2.59, "equal_relaxation_times": 1.36}}, "its_mean_for_equal_paths": {"sign": "All 5 methods with a value have it positive, though they share that assumption.", "range_across_methods_1e-10_m3_C": 0.97, "as_percent_of_their_mean_size": 39.0}, "from_that_mean": {"r²SCAN": {"sign": "as of holes", "Hall_density_1e22_per_cm3": 2.42, "Hall_density_per_atom": 0.287, "Hall_mobility_for_each_nm_of_path_cm2_V_s": 2.31}, "PBEsol": {"sign": "as of holes", "Hall_density_1e22_per_cm3": 3.47, "Hall_density_per_atom": 0.41, "Hall_mobility_for_each_nm_of_path_cm2_V_s": 1.64}, "LAK": {"sign": "as of holes", "Hall_density_1e22_per_cm3": 2.43, "Hall_density_per_atom": 0.287, "Hall_mobility_for_each_nm_of_path_cm2_V_s": 2.32}, "HSE06": {"sign": "as of holes", "Hall_density_1e22_per_cm3": 2.26, "Hall_density_per_atom": 0.267, "Hall_mobility_for_each_nm_of_path_cm2_V_s": 2.41}, "r²SCAN with spin–orbit coupling": {"sign": "as of holes", "Hall_density_1e22_per_cm3": 2.41, "Hall_density_per_atom": 0.285, "Hall_mobility_for_each_nm_of_path_cm2_V_s": 2.31}}, "by_band_in_r²SCAN_for_equal_paths": {"about": "The bands near the Fermi level, upwards in energy, but for those with next to no part. Two that a screw axis sticks together on a face of the zone count as one.", "bands": [{"percent_of_the_conductivity": 60.3, "part_of_the_mean_Hall_coefficient_1e-10_m3_C": 4.45}, {"percent_of_the_conductivity": 39.7, "part_of_the_mean_Hall_coefficient_1e-10_m3_C": -1.87}]}, "magnetoresistance": {"about": "The rise of the resistivity in a field, in % and to no finer than 0.001, for equal paths. It depends only on the field times the path. A mean is over fields and currents along x, y and z. These values have no lab check.", "transverse_mean": {"r²SCAN": {"100 T nm": 0.5, "1000 T nm": 30.0}, "PBEsol": {"100 T nm": 0.64, "1000 T nm": 36.0}, "LAK": {"100 T nm": 0.48, "1000 T nm": 30.0}, "HSE06": {"100 T nm": 0.52, "1000 T nm": 31.0}, "r²SCAN with spin–orbit coupling": {"100 T nm": 0.47, "1000 T nm": 30.0}}, "longitudinal_mean": {"r²SCAN": {"100 T nm": 0.19, "1000 T nm": 3.7}, "PBEsol": {"100 T nm": 0.23, "1000 T nm": 4.9}, "LAK": {"100 T nm": 0.17, "1000 T nm": 3.3}, "HSE06": {"100 T nm": 0.17, "1000 T nm": 3.1}, "r²SCAN with spin–orbit coupling": {"100 T nm": 0.15, "1000 T nm": 3.5}}}, "Fermi_surface": {"r²SCAN": {"rho_lambda_1e-16_ohm_m2": 11.1, "mean_speed_1e5_m_s": 2.95, "ballistic_conductance_1e15_S_m2": {"(001)": 0.652, "(110)": 0.669, "(111)": 0.692}}, "PBEsol": {"rho_lambda_1e-16_ohm_m2": 11.0, "mean_speed_1e5_m_s": 2.57, "ballistic_conductance_1e15_S_m2": {"(001)": 0.664, "(110)": 0.68, "(111)": 0.701}}, "LAK": {"rho_lambda_1e-16_ohm_m2": 11.1, "mean_speed_1e5_m_s": 3.04, "ballistic_conductance_1e15_S_m2": {"(001)": 0.656, "(110)": 0.673, "(111)": 0.697}}, "HSE06": {"rho_lambda_1e-16_ohm_m2": 11.5, "mean_speed_1e5_m_s": 4.67, "ballistic_conductance_1e15_S_m2": {"(001)": 0.623, "(110)": 0.648, "(111)": 0.675}}, "r²SCAN with spin–orbit coupling": {"rho_lambda_1e-16_ohm_m2": 11.2, "mean_speed_1e5_m_s": 2.94, "ballistic_conductance_1e15_S_m2": {"(001)": 0.65, "(110)": 0.666, "(111)": 0.69}}}, "at_0_K": {"Hall_coefficient_1e-10_m3_C": {"r²SCAN": {"equal_mean_free_paths": 2.66, "equal_relaxation_times": 1.47}}, "largest_change_of_a_component_with_finer_meshes_and_sheets_in_r²SCAN": {"equal_mean_free_paths": {"1e-10_m3_C": 0.004, "percent_of_the_largest_component": 0.2}, "equal_relaxation_times": {"1e-10_m3_C": 0.002, "percent_of_the_largest_component": 0.1}}}, "copper_calculated_likewise": {"Hall_coefficient_at_295_K_1e-10_m3_C": {"with_the_phonons'_scattering": {"r²SCAN": -0.399, "PBEsol": -0.389, "RPBE": -0.477}, "equal_mean_free_paths": {"r²SCAN": -0.357, "PBEsol": -0.358, "LAK": -0.35, "HSE06": -0.375}, "equal_relaxation_times": {"r²SCAN": -0.452, "PBEsol": -0.453, "LAK": -0.444, "HSE06": -0.472}}, "transverse_magnetoresistance_at_100_T_nm_percent": {"r²SCAN": 0.027, "PBEsol": 0.027, "LAK": 0.027, "HSE06": 0.028}}, "structure_in_r²SCAN": {"conventional_cell": {"lengths_A": [5.741, 5.741, 5.741], "angles_deg": [90.0, 90.0, 90.0]}, "primitive_vectors_A": [[0.0, 2.8705, 2.8705], [2.8705, 0.0, 2.8705], [2.8705, 2.8705, 0.0]], "fractional_sites": [["Ni", 0.25, 0.25, 0.25], ["Ni", 0.75, 0.75, 0.75], ["V", 0.0, 0.0, 0.0], ["Ga", 0.5, 0.5, 0.5]]}, "notes_on_the_results": {"doubts": ["In HSE06 the program warned of a possible lower state, with a gap or unpaired spins, though true metals can get that warning too. None was searched for.", "Its lattice has imaginary harmonic phonons at 295 K in r²SCAN, PBEsol and RPBE, of up to 8i meV. Whether the real crystal keeps this structure wasn't calculated. In r²SCAN and RPBE the program warned that its phonons hadn't converged with their meshes."]}, "run_times": ["r²SCAN relaxation of the crystal, with a search for lower electronic states, in our DFT code (4 atoms): 53 s on 32 vCPUs (Intel Xeon).", "r²SCAN Fermi sheets at 295 K, with their orbits in a magnetic field, in our DFT code (4 atoms): 92 s on 16 vCPUs (AMD EPYC).", "r²SCAN Fermi sheets at 0 K, with their orbits in a magnetic field, in our DFT code, 2 runs (4 atoms): 6 to 10 s each on 16 vCPUs (AMD EPYC 9R45).", "PBEsol Fermi sheets at 295 K, with their orbits in a magnetic field, in our DFT code (4 atoms): 91 s on 16 vCPUs (Intel Xeon).", "LAK Fermi sheets at 295 K, with their orbits in a magnetic field, in our DFT code (4 atoms): 63 s on 16 vCPUs (AMD EPYC).", "HSE06 Fermi sheets at 295 K, with their orbits in a magnetic field, in our DFT code (4 atoms): 62 s on 16 vCPUs (AMD EPYC 9R45).", "r²SCAN with spin–orbit coupling Fermi sheets at 295 K, with their orbits in a magnetic field, in our DFT code (4 atoms): 41 s on 16 vCPUs (AMD EPYC).", "r²SCAN phonons and their Hall coefficient, in our DFT code (4 atoms): 661 s on 32 vCPUs (AMD EPYC).", "PBEsol relaxation of the crystal, with a search for lower electronic states, in our DFT code (4 atoms): 41 s on 32 vCPUs (Intel Xeon).", "PBEsol phonons and their Hall coefficient, in our DFT code (4 atoms): 994 s on 32 vCPUs (Intel Xeon).", "RPBE relaxation of the crystal, with a search for lower electronic states, in our DFT code (4 atoms): 29 s on 32 vCPUs (AMD EPYC 9755).", "RPBE phonons and their Hall coefficient, in our DFT code (4 atoms): 722 s on 32 vCPUs (Intel Xeon)."]}